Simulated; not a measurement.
{"material": "Hf₅Si₃ on AlN(0001)", "family": "contacts to nitride semiconductors", "design": {"semiconductor": "AlN", "face": "(0001)", "contact": "Hf5Si3"}, "name": "Hf₅Si₃ on AlN(0001)", "semiconductor": "AlN", "semiconductor_face": "(0001)", "contact": "Hf5Si3", "contact_structure": "Mn₅Si₃ type", "contact_space_group": "P6_3/mcm", "spin": "none, so any magnetic order is left out", "terminating_element": null, "segregated_element": null, "method": "Periodic cells of alternating semiconductor and contact, each with two interfaces and its own orientation of the contact, which takes the strain. The learned potential PET-MAD chose each cell's endings and arrangement. Our DFT code then relaxed all but the semiconductor's middle in r²SCAN (PAW, 480 eV). A barrier joins r²SCAN's Fermi level to the bulk's HSE06 band edges through the electrostatic potential in that middle, with spin–orbit coupling in the valence edge. It is the named face's, and the interface energy is the mean of that face's and the opposite one's. The interface energy is against the bulk semiconductor and the strained contact, whose strain energy is the learned potential's, at the chemical potentials given, which are in the middle of any range that is left free, and against the pure element for any added atoms. That with no reservoir has each cell at the potentials that favour it least, of those that the two crystals allow. A relaxation has settled once its forces are under 0.12 eV/Å and the next step promises under 0.03 eV, or once they are under 0.35 eV/Å and two steps have gained under 0.03 eV.", "check_against_measurements": {"summary": "This method failed its comparison with measurements on such contacts. Against published electron barriers of 13 contacts on GaN and AlN, it was 1.16 eV off (root mean square), though studies of n-type and p-type layers differ by more than that among themselves. Within one study, the difference between two contacts was 1.00 eV off, which is worse than the 0.42 eV of predicting none. AlGaN₂, BN, most compounds and interface energies are unchecked. That comparison came before the search was made to favour stoichiometric faces, and a rerun of most of its cases was still worse than predicting none. The calculated gaps of GaN and AlN are 3.15 and 5.61 eV, against a measured 3.43 (Liu et al., MRS Proceedings) and 6.02 (Physical Review B 82, 075208, 2010). So these values are this method's, and aren't known to be a real contact's.", "properties": {}}, "notes": ["with one cell, the barrier is that of the arrangement found, and another search could give a different one", "on this polar face the barrier is rough, as the potential's slope in the semiconductor's middle is followed in a straight line to the face", "every interface is clean and at 0 K; the search lets the outer 3 to 4 Å of each crystal mix, which for a reactive metal can take up most or all of the contact, as that may be only 11 Å thick", "the search is short and can miss the lowest arrangement, and the barriers have no image lowering or band bending", "the k-mesh is shifted to leave out the zone's centre, so states at a band's very edge aren't sampled; a negative barrier means that the Fermi level lies in the band, and its size is rough", "VASP supplied the band edges' small steps from the k-mesh to the true extrema, and the spin–orbit shift", "in choosing the cells, any more or less N than a stoichiometric face has was priced at whichever end of the semiconductor's range of chemical potentials favours it least", "the search could add or remove outer atoms, so the element that meets the contact needn't be the one that usually ends this face"], "electron_barrier_eV": 2.04, "hole_barrier_eV": 3.56, "hse06_band_gap_eV": 5.61, "interface_energy_J_per_m2": 1.71, "interface_energy_with_no_reservoir_J_per_m2": 2.11, "values_are": "means over the cells", "cells_without_a_result": 0, "barrier_standard_error_eV": 0.27, "barrier_standard_error_is": "from the 0.27 eV by which such a contact's cells usually scatter", "chemical_potentials_against_the_elements_eV": {"Al": -1.63, "N": -1.63, "Hf": -0.63, "Si": -1.05}, "cells": [{"contact_face": "(0001)", "contact_strains_percent": [4.5, 4.5], "area_angstrom2": 58.5, "formula": "Al63Hf33N64Si21", "electron_barrier_eV": 2.04, "hole_barrier_eV": 3.56, "interface_energy_J_per_m2": 1.71, "rough_electron_barrier_at_the_opposite_face_eV": 2.42, "k_mesh": [4, 4, 1], "largest_force_eV_per_angstrom": 0.052, "relaxation_settled": true, "thickest_mixed_layer_angstrom": 1.4, "contact_atoms": 54, "contact_atoms_over_3.6_angstrom_from_the_semiconductors": 33, "structure_from_the_learned_potential": {"lattice_angstrom": [[-1.553, 8.069, 0.0], [-6.212, -5.38, 0.0], [-1.554, -2.691, 40.624]], "species": ["Hf", "Hf", "Hf", "Si", "Si", "Si", "N", "Hf", "Hf", "Hf", "Hf", "Hf", "Si", "Si", "Si", "N", "N", "N", "N", "N", "N", "N", "Al", "Al", "Al", "Al", "Al", "Al", "Al", "N", "N", "N", "N", "N", "N", "N", "Al", "Al", "Al", "Al", "Al", "Al", "Al", "N", "N", "N", "N", "N", "N", "N", "Al", "Al", "Al", "Al", "Al", "Al", "Al", "N", "N", "N", "N", "N", "N", "N", "Al", "Al", "Al", "Al", "Al", "Al", "Al", "N", "N", "N", "N", "N", "N", "N", "Al", "Al", "Al", "Al", "Al", "Al", "Al", "N", "N", "N", "N", "N", "N", "N", "Al", "Al", "Al", "Al", "Al", "Al", "Al", "N", "N", "N", "N", "N", "N", "N", "Al", "Al", "Al", "Al", "Al", "Al", "Al", "N", "N", "N", "N", "N", "N", "N", "Al", "Al", "Al", "Al", "Al", "Al", "Al", "N", "N", "N", "N", "N", "N", "N", "Al", "Al", "Al", "Al", "Al", "Al", "Al", "Si", "Si", "Si", "Hf", "Hf", "Hf", "Hf", "Hf", "Si", "Si", "Si", "Hf", "Hf", "Hf", "Hf", "Hf", "Si", "Hf", "Si", "Si", "Hf", "Hf", "Hf", "Hf", "Si", "Si", "Hf", "Hf", "Si", "Hf", "Hf", "Hf", "Si", "Hf", "Si", "Si", "Hf", "Hf", "Hf", "Hf"], "cartesian_positions_angstrom": [[-1.864, 4.258, -14.864], [-5.862, -3.749, -14.862], [-4.693, -0.517, -14.861], [-2.501, 1.455, -14.827], [-4.667, 5.172, -14.829], [-6.802, 1.435, -14.825], [-6.212, -1.798, -13.512], [-1.556, -0.9, -13.496], [-4.658, 2.685, -12.846], [-4.402, -2.495, -12.36], [-6.514, 0.12, -12.357], [-1.512, 2.367, -12.359], [-3.147, 4.88, -12.116], [-7.312, 2.889, -12.118], [-3.516, 0.281, -12.116], [-4.659, 2.687, -10.315], [-3.084, 5.32, -10.278], [-3.163, 0.007, -10.278], [-6.173, -5.336, -10.279], [-6.258, -0.009, -10.264], [-4.641, -2.649, -10.266], [-1.525, 2.649, -10.265], [-1.552, -0.9, -9.74], [-4.664, 4.438, -9.67], [-6.173, 1.807, -9.669], [-3.14, 1.816, -9.669], [-6.176, -3.57, -9.623], [-4.693, -0.878, -9.622], [-1.554, 4.439, -9.622], [-1.552, -0.898, -7.842], [-4.66, 4.482, -7.785], [-6.211, 1.79, -7.785], [-3.105, 1.792, -7.785], [-6.204, -3.586, -7.764], [-4.664, -0.892, -7.763], [-1.555, 4.474, -7.763], [-1.555, 8.061, -7.176], [-3.111, 5.384, -7.176], [-3.099, 0.0, -7.176], [-4.659, 2.688, -7.165], [-4.652, -2.69, -7.154], [-6.217, 0.004, -7.154], [-1.556, 2.681, -7.154], [-4.657, -2.691, -5.273], [-6.213, 0.001, -5.273], [-3.101, -0.002, -5.287], [-4.659, 2.689, -5.28], [-0.004, -0.005, -5.287], [-1.554, 2.687, -5.273], [-3.108, 5.384, -5.287], [-6.212, -3.59, -4.672], [-1.555, 4.483, -4.673], [-4.657, -0.896, -4.672], [-6.213, 1.794, -4.672], [-1.553, -0.898, -4.67], [-3.107, 1.791, -4.672], [-4.657, 4.482, -4.672], [-6.212, -3.586, -2.781], [-1.553, 4.483, -2.781], [-4.659, -0.897, -2.781], [-6.212, 1.793, -2.781], [-1.553, -0.897, -2.781], [-3.106, 1.793, -2.781], [-4.659, 4.483, -2.781], [-4.659, -2.69, -2.193], [-6.212, 0.0, -2.193], [-3.106, 0.0, -2.193], [-4.659, 2.69, -2.193], [0.0, 0.0, -2.193], [-1.553, 2.69, -2.193], [-3.106, 5.38, -2.193], [-4.659, -2.69, -0.294], [-6.212, 0.0, -0.294], [-3.106, 0.0, -0.294], [-4.659, 2.69, -0.294], [0.0, 0.0, -0.294], [-1.553, 2.69, -0.294], [-3.106, 5.38, -0.294], [-6.212, -3.586, 0.294], [-1.553, 4.483, 0.294], [-4.659, -0.897, 0.294], [-6.212, 1.793, 0.294], [-1.553, -0.897, 0.294], [-3.106, 1.793, 0.294], [-4.659, 4.483, 0.294], [-6.212, -3.586, 2.193], [-1.553, 4.483, 2.193], [-4.659, -0.897, 2.193], [-6.212, 1.793, 2.193], [-1.553, -0.897, 2.193], [-3.106, 1.793, 2.193], [-4.659, 4.483, 2.193], [-4.659, -2.69, 2.781], [-6.212, 0.0, 2.781], [-3.106, 0.0, 2.781], [-4.659, 2.69, 2.781], [0.0, 0.0, 2.781], [-1.553, 2.69, 2.781], [-3.106, 5.38, 2.781], [-4.669, -2.688, 4.695], [-6.212, 0.0, 4.693], [-3.1, -0.002, 4.694], [-4.655, 2.68, 4.695], [-0.001, 0.006, 4.694], [-1.557, 2.686, 4.694], [-3.1, 5.388, 4.695], [-6.222, -3.586, 5.269], [-1.55, 4.478, 5.254], [-4.655, -0.891, 5.254], [-6.218, 1.794, 5.254], [-1.548, -0.887, 5.27], [-3.1, 1.785, 5.269], [-4.659, 4.484, 5.231], [-4.658, 4.484, 7.124], [-4.65, -0.885, 7.173], [-6.225, 1.795, 7.173], [-1.547, 4.473, 7.173], [-3.096, 1.776, 7.208], [-1.541, -0.878, 7.209], [-6.231, -3.584, 7.209], [-4.662, 2.7, 7.688], [-4.649, -2.689, 7.689], [-3.111, 5.373, 7.689], [-6.211, 0.001, 7.718], [-7.749, 2.699, 7.769], [-3.107, -0.015, 7.77], [-1.567, 2.701, 7.769], [-4.658, 2.714, 9.575], [-4.64, -2.699, 9.578], [-3.126, 5.372, 9.578], [-6.212, 0.0, 9.644], [-3.117, -0.052, 9.778], [-1.595, 2.726, 9.777], [-7.713, 2.709, 9.777], [-6.192, -3.518, 10.241], [-3.177, 1.78, 10.243], [-1.505, -0.946, 10.243], [-6.124, 1.767, 10.25], [-1.575, 4.574, 10.254], [-4.728, -0.957, 10.254], [-4.661, 4.485, 10.234], [-5.289, -2.442, 12.522], [-2.571, 5.804, 12.524], [-4.561, 2.017, 12.525], [-1.868, 2.818, 12.628], [-7.489, 2.901, 12.632], [-3.059, -0.34, 12.63], [-6.207, -0.003, 13.41], [-4.657, 4.481, 13.586], [-2.155, 4.05, 15.071], [-3.982, -1.207, 15.072], [-6.281, 2.532, 15.074], [-6.158, -3.088, 15.097], [-3.56, 1.589, 15.097], [-2.7, 6.882, 15.099], [-4.657, 4.482, 16.395], [-6.21, -0.001, 16.36], [-4.575, 1.938, 17.763], [-3.142, -0.48, 17.749], [-5.347, -2.386, 17.764], [-2.494, 5.821, 17.765], [-7.33, 2.896, 17.752], [-1.947, 2.961, 17.752], [-6.211, 0.0, 19.1], [-4.658, 4.48, 19.103], [-2.151, 4.032, 20.449], [-3.97, -1.196, 20.449], [-3.527, 1.574, 20.451], [-2.707, 6.913, 20.451], [-6.296, 2.537, 20.45], [-6.184, -3.111, 20.451], [-4.657, 4.481, 21.796], [-6.211, -0.003, 21.815], [-4.572, 1.923, 23.136], [-3.144, -0.482, 23.151], [-5.361, -2.384, 23.139], [-2.485, 5.831, 23.139], [-7.33, 2.894, 23.151], [-1.948, 2.962, 23.155], [-6.212, 0.002, 24.591], [-4.658, 4.479, 24.445]]}, "structure_relaxed_in_r2scan": {"lattice_angstrom": [[-1.553, 8.069, 0.0], [-6.212, -5.38, 0.0], [-1.556, -2.699, 40.611]], "species": ["Hf", "Hf", "Hf", "Si", "Si", "Si", "N", "Hf", "Hf", "Hf", "Hf", "Hf", "Si", "Si", "Si", "N", "N", "N", "N", "N", "N", "N", "Al", "Al", "Al", "Al", "Al", "Al", "Al", "N", "N", "N", "N", "N", "N", "N", "Al", "Al", "Al", "Al", "Al", "Al", "Al", "N", "N", "N", "N", "N", "N", "N", "Al", "Al", "Al", "Al", "Al", "Al", "Al", "N", "N", "N", "N", "N", "N", "N", "Al", "Al", "Al", "Al", "Al", "Al", "Al", "N", "N", "N", "N", "N", "N", "N", "Al", "Al", "Al", "Al", "Al", "Al", "Al", "N", "N", "N", "N", "N", "N", "N", "Al", "Al", "Al", "Al", "Al", "Al", "Al", "N", "N", "N", "N", "N", "N", "N", "Al", "Al", "Al", "Al", "Al", "Al", "Al", "N", "N", "N", "N", "N", "N", "N", "Al", "Al", "Al", "Al", "Al", "Al", "Al", "N", "N", "N", "N", "N", "N", "N", "Al", "Al", "Al", "Al", "Al", "Al", "Al", "Si", "Si", "Si", "Hf", "Hf", "Hf", "Hf", "Hf", "Si", "Si", "Si", "Hf", "Hf", "Hf", "Hf", "Hf", "Si", "Hf", "Si", "Si", "Hf", "Hf", "Hf", "Hf", "Si", "Si", "Hf", "Hf", "Si", "Hf", "Hf", "Hf", "Si", "Hf", "Si", "Si", "Hf", "Hf", "Hf", "Hf"], "cartesian_positions_angstrom": [[-1.882, 4.261, -14.851], [-5.851, -3.799, -14.851], [-4.658, -0.471, -14.838], [-2.482, 1.464, -14.819], [-4.666, 5.184, -14.817], [-6.808, 1.424, -14.823], [-6.217, -1.792, -13.454], [-1.551, -0.9, -13.493], [-4.651, 2.698, -12.873], [-4.395, -2.49, -12.348], [-6.545, 0.136, -12.35], [-1.5, 2.313, -12.342], [-3.214, 4.939, -12.082], [-7.313, 2.833, -12.083], [-3.45, 0.308, -12.084], [-4.657, 2.69, -10.205], [-3.09, 5.32, -10.233], [-3.165, 0.013, -10.234], [-6.17, -5.335, -10.234], [-6.258, -0.008, -10.241], [-4.641, -2.649, -10.234], [-1.527, 2.656, -10.239], [-1.553, -0.897, -9.765], [-4.669, 4.442, -9.663], [-6.172, 1.804, -9.666], [-3.136, 1.821, -9.664], [-6.174, -3.568, -9.627], [-4.693, -0.874, -9.627], [-1.558, 4.442, -9.623], [-1.553, -0.897, -7.825], [-4.663, 4.49, -7.75], [-6.216, 1.786, -7.753], [-3.097, 1.793, -7.751], [-6.204, -3.581, -7.741], [-4.668, -0.891, -7.741], [-1.553, 4.473, -7.739], [-1.558, 8.062, -7.186], [-3.111, 5.388, -7.184], [-3.097, -0.001, -7.186], [-4.659, 2.689, -7.18], [-4.653, -2.686, -7.156], [-6.218, 0.004, -7.155], [-1.553, 2.682, -7.155], [-4.658, -2.689, -5.26], [-6.213, 0.001, -5.26], [-3.102, -0.004, -5.278], [-4.659, 2.69, -5.271], [-0.005, -0.002, -5.278], [-1.553, 2.689, -5.259], [-3.105, 5.385, -5.277], [-6.212, -3.589, -4.681], [-1.555, 4.484, -4.681], [-4.657, -0.896, -4.681], [-6.213, 1.796, -4.684], [-1.553, -0.896, -4.68], [-3.108, 1.79, -4.684], [-4.656, 4.483, -4.684], [-6.212, -3.586, -2.781], [-1.553, 4.483, -2.781], [-4.659, -0.897, -2.781], [-6.212, 1.793, -2.781], [-1.553, -0.897, -2.781], [-3.106, 1.793, -2.781], [-4.659, 4.483, -2.781], [-4.659, -2.69, -2.193], [-6.212, 0.0, -2.193], [-3.106, 0.0, -2.193], [-4.659, 2.69, -2.193], [0.0, 0.0, -2.193], [-1.553, 2.69, -2.193], [-3.106, 5.38, -2.193], [-4.659, -2.69, -0.294], [-6.212, 0.0, -0.294], [-3.106, 0.0, -0.294], [-4.659, 2.69, -0.294], [0.0, 0.0, -0.294], [-1.553, 2.69, -0.294], [-3.106, 5.38, -0.294], [-6.212, -3.586, 0.294], [-1.553, 4.483, 0.294], [-4.659, -0.897, 0.294], [-6.212, 1.793, 0.294], [-1.553, -0.897, 0.294], [-3.106, 1.793, 0.294], [-4.659, 4.483, 0.294], [-6.212, -3.586, 2.193], [-1.553, 4.483, 2.193], [-4.659, -0.897, 2.193], [-6.212, 1.793, 2.193], [-1.553, -0.897, 2.193], [-3.106, 1.793, 2.193], [-4.659, 4.483, 2.193], [-4.659, -2.69, 2.781], [-6.212, 0.0, 2.781], [-3.106, 0.0, 2.781], [-4.659, 2.69, 2.781], [0.0, 0.0, 2.781], [-1.553, 2.69, 2.781], [-3.106, 5.38, 2.781], [-4.667, -2.691, 4.682], [-6.212, -0.0, 4.681], [-3.102, -0.001, 4.684], [-4.654, 2.683, 4.682], [-0.001, 0.004, 4.684], [-1.556, 2.686, 4.684], [-3.103, 5.387, 4.682], [-6.22, -3.587, 5.283], [-1.553, 4.478, 5.264], [-4.655, -0.894, 5.264], [-6.215, 1.796, 5.264], [-1.549, -0.889, 5.282], [-3.102, 1.786, 5.283], [-4.659, 4.483, 5.248], [-4.659, 4.483, 7.128], [-4.652, -0.894, 7.162], [-6.218, 1.798, 7.161], [-1.554, 4.475, 7.162], [-3.099, 1.778, 7.201], [-1.544, -0.883, 7.198], [-6.228, -3.585, 7.2], [-4.662, 2.703, 7.736], [-4.647, -2.694, 7.736], [-3.116, 5.371, 7.735], [-6.211, 0.0, 7.728], [-7.746, 2.694, 7.794], [-3.111, -0.02, 7.795], [-1.566, 2.704, 7.796], [-4.657, 2.709, 9.603], [-4.645, -2.701, 9.604], [-3.125, 5.373, 9.601], [-6.211, 0.002, 9.616], [-3.125, -0.059, 9.753], [-1.594, 2.736, 9.754], [-7.706, 2.701, 9.749], [-6.206, -3.525, 10.271], [-3.167, 1.767, 10.27], [-1.5, -0.935, 10.271], [-6.122, 1.757, 10.277], [-1.565, 4.583, 10.272], [-4.739, -0.955, 10.276], [-4.66, 4.483, 10.351], [-5.32, -2.481, 12.534], [-2.577, 5.818, 12.535], [-4.524, 2.01, 12.536], [-1.832, 2.733, 12.602], [-7.602, 2.908, 12.609], [-2.988, -0.272, 12.609], [-6.204, -0.01, 13.285], [-4.661, 4.482, 13.537], [-2.156, 4.059, 15.042], [-3.989, -1.214, 15.049], [-6.263, 2.521, 15.043], [-6.164, -3.086, 15.092], [-3.545, 1.58, 15.08], [-2.7, 6.872, 15.085], [-4.649, 4.487, 16.356], [-6.205, -0.011, 16.311], [-4.578, 1.941, 17.748], [-3.144, -0.486, 17.73], [-5.347, -2.394, 17.746], [-2.501, 5.82, 17.744], [-7.35, 2.897, 17.725], [-1.943, 2.965, 17.732], [-6.216, -0.008, 19.072], [-4.651, 4.485, 19.082], [-2.144, 4.033, 20.43], [-3.972, -1.183, 20.428], [-3.512, 1.574, 20.445], [-2.706, 6.902, 20.435], [-6.291, 2.525, 20.426], [-6.18, -3.11, 20.437], [-4.656, 4.492, 21.77], [-6.215, -0.011, 21.794], [-4.572, 1.924, 23.128], [-3.153, -0.488, 23.144], [-5.377, -2.394, 23.125], [-2.491, 5.848, 23.116], [-7.337, 2.896, 23.136], [-1.95, 2.975, 23.137], [-6.21, -0.007, 24.573], [-4.653, 4.488, 24.421]]}}], "notes_on_the_results": {"notes": ["the search could add or remove atoms at the chemical potentials given, as if from a reservoir, and the interface energy includes what that gained; had the two crystals been their only source, with pure elements left over, the same cells would give 2.11 J/m², or less if those elements reacted in turn"]}, "run_times": ["structure search with the learned potential PET-MAD (181 atoms): 656 s on 16 vCPUs (AMD EPYC).", "r²SCAN relaxation in our DFT code (181 atoms): 440 s on 16 vCPUs (Intel Xeon).", "r²SCAN single point in our DFT code (181 atoms): 1,166 s on 16 vCPUs (AMD EPYC)."]}